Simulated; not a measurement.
{"material": "amorphous In₆₂Sn₂₄W₁₄ oxide", "family": "amorphous oxide semiconductors", "design": {"base": "In", "second": "Sn", "second_percent": 24, "third": "W", "third_percent": 14, "fourth": null, "fourth_percent": 0}, "nominal_atomic_percent": {"In": 21.91, "O": 64.66, "Sn": 8.48, "W": 4.95}, "method": "One cell of this glass, which learned potentials quenched from the melt and DFT then relaxed. One cell's values scatter about the glass's. Springs kept the hot anions from pairing. So fast a quench leaves more disorder than a real glass has, and the composition may really crystallise or unmix. VASP then calculated the cells in r²SCAN+rVV10 at one k-point, without spin. A learned potential proposes how the ions follow a strain or a field, and directions in which it slides are pinned. That can leave one cell's modulus a fifth too high. The moduli are Voigt's averages, an upper bound. Neighbours are counted within 1.32 times the cation's usual distance to its three nearest anions, and their means are over the cations. The mean bond length averages each kind of bond's median. The formation energy is from the elements' crystals and molecules, with no correction. The electrons' responses are plain r²SCAN's. The spectrum is of independent electrons on a finer mesh, with the empty bands raised by HSE06's shift. Tauc's line is fitted where α is 30,000 to 200,000 per cm, and no gap is given where it ends well below the cells' lowest transitions. The index is at 633 nm, from ε∞ in a finite field, with that spectrum's dispersion.", "check_against_measurements": {"summary": "Against measurements on dense films and bulk glasses of oxides and oxynitrides, this method's mean error, and its root-mean-square error in a change, were: density 1% low and 5% (45 cases); Young's modulus 18% low and 21% (29 cases); index 1% high and 3% (34 cases); dielectric constant κ 3% low and 37% (76 cases); Tauc gap 13% low and 23% (31 cases, and 1 with no value). Over amorphous materials of all sorts, they were 1% high and 2% for 50 bond lengths, and 1% high and 13% for 53 coordination numbers. No formation energy or thermal conductivity was compared.", "properties": {"density": {"bar": "met", "least_change_taken_as_resolved": "12%"}, "Young's modulus": {"bar": "missed, with an error in a change of 21% (23% among films), against a bar of 11% and 64% for predicting no change", "least_change_taken_as_resolved": "26%"}, "refractive index": {"bar": "missed, with an error in a change of 4.1% among films, against a bar of 3.5% and 19% for predicting no change", "least_change_taken_as_resolved": "7%"}, "dielectric constant κ": {"bar": "missed, with an error in a change of 37% (45% among films), against a bar of 15% and 90% for predicting no change", "least_change_taken_as_resolved": "57%"}, "mean bond length": {"bar": "missed, with an error in a change of 2.7% among films, against a bar of 2% and 22% for predicting no change", "least_change_taken_as_resolved": "4%"}, "mean coordination number": {"bar": "missed, with an error in a change of 13% (15% among films), against a bar of 10% and 69% for predicting no change", "least_change_taken_as_resolved": "17%"}}}, "atoms_in_the_cell": {"In": 22, "O": 64, "Sn": 8, "W": 5}, "density_g_per_cm3": 6.76, "youngs_modulus_gpa": 101.33, "mean_coordination": 5.714, "mean_bond_length_angstrom": 2.099, "formation_energy_ev_per_atom": -1.856, "bulk_modulus_gpa": 102.299, "shear_modulus_gpa": 37.954, "failures": [], "structure_from_the_learned_potential": {"cubic_cell_side_angstrom": 11.023, "positions_angstrom": {"In": [[6.525, 6.307, 8.87], [2.743, 8.705, 2.807], [4.898, 4.161, 10.557], [1.521, 2.217, 5.924], [1.264, 0.349, 3.239], [5.174, 0.366, 1.694], [10.854, 0.932, 9.474], [8.916, 5.771, 3.926], [8.694, 0.981, 0.876], [4.766, 8.494, 10.578], [0.716, 7.914, 5.265], [6.8, 3.018, 2.53], [2.365, 6.435, 0.554], [8.716, 8.348, 5.774], [3.113, 6.785, 8.276], [2.126, 3.092, 1.086], [9.889, 0.755, 6.476], [1.395, 3.805, 8.844], [0.4, 9.152, 0.389], [10.136, 6.348, 1.092], [7.709, 0.227, 4.295], [5.816, 6.382, 1.629]], "O": [[2.393, 6.999, 4.423], [1.406, 9.532, 4.199], [6.414, 8.719, 1.322], [6.12, 10.422, 5.439], [4.569, 10.545, 10.884], [4.191, 4.689, 5.376], [9.3, 10.248, 5.229], [1.682, 1.989, 10.127], [8.82, 5.016, 0.132], [2.624, 3.221, 7.308], [9.266, 2.369, 10.312], [3.477, 0.09, 8.384], [3.705, 10.039, 6.208], [4.803, 8.189, 8.382], [8.136, 1.641, 5.728], [9.298, 10.876, 8.271], [2.825, 7.8, 10.06], [7.765, 10.595, 10.419], [2.053, 8.304, 7.151], [10.391, 7.67, 6.921], [5.19, 7.247, 6.067], [8.817, 2.281, 2.709], [4.196, 10.323, 3.2], [8.275, 10.498, 2.377], [8.636, 3.317, 7.868], [1.82, 10.246, 1.533], [6.317, 4.515, 6.741], [9.684, 8.547, 9.539], [4.534, 5.232, 8.369], [5.248, 6.27, 3.616], [0.156, 2.027, 7.667], [7.865, 6.645, 2.262], [0.685, 2.163, 2.176], [5.954, 1.308, 3.556], [1.141, 10.112, 9.136], [5.088, 1.913, 6.228], [9.484, 8.378, 1.288], [10.95, 1.494, 4.673], [1.202, 3.903, 4.63], [7.42, 8.632, 3.975], [10.414, 11.016, 0.215], [6.869, 4.207, 9.616], [2.635, 4.536, 10.569], [3.975, 7.583, 1.513], [5.608, 4.322, 1.481], [5.344, 6.33, 10.631], [1.341, 5.772, 7.943], [1.135, 10.949, 6.518], [2.746, 1.396, 4.423], [9.955, 7.514, 4.242], [10.547, 4.546, 9.288], [8.586, 5.94, 8.581], [1.046, 7.523, 1.739], [7.573, 6.448, 5.504], [0.278, 6.904, 10.452], [9.584, 4.146, 5.102], [6.71, 1.603, 0.966], [10.347, 4.94, 2.6], [3.842, 1.944, 0.88], [2.663, 4.84, 2.16], [6.975, 8.238, 9.732], [7.003, 4.314, 4.254], [4.625, 2.576, 9.224], [7.44, 9.061, 7.371]], "Sn": [[5.443, 9.153, 6.776], [2.643, 5.105, 4.098], [4.488, 0.518, 4.887], [7.941, 3.529, 6.043], [4.59, 3.437, 7.317], [10.552, 6.574, 8.605], [3.571, 1.087, 10.088], [10.517, 3.138, 3.513]], "W": [[8.715, 3.996, 9.628], [8.248, 9.49, 9.147], [7.92, 8.663, 2.263], [5.822, 5.798, 5.209], [2.152, 10.057, 7.624]]}}, "structure_relaxed_by_dft": {"cubic_cell_side_angstrom": 11.0, "positions_angstrom": {"In": [[6.498, 6.115, 8.836], [2.762, 8.692, 2.786], [4.947, 4.028, 10.704], [1.569, 2.114, 5.956], [1.257, 0.319, 3.207], [5.196, 0.442, 1.612], [10.914, 0.844, 9.461], [8.917, 5.737, 3.962], [8.668, 0.932, 0.836], [4.739, 8.487, 10.489], [0.739, 7.92, 5.297], [6.853, 3.054, 2.57], [2.465, 6.336, 0.606], [8.704, 8.35, 5.74], [3.042, 6.794, 8.185], [2.093, 3.052, 1.087], [9.904, 0.678, 6.473], [1.399, 3.797, 8.823], [0.481, 9.066, 0.328], [10.184, 6.309, 1.123], [7.713, 0.277, 4.251], [5.828, 6.411, 1.67]], "O": [[2.413, 6.972, 4.417], [1.398, 9.493, 4.147], [6.481, 8.594, 1.188], [6.087, 10.405, 5.309], [4.528, 10.564, 10.801], [4.235, 4.752, 5.355], [9.299, 10.224, 5.146], [1.665, 1.97, 10.136], [8.848, 4.956, 0.199], [2.613, 3.305, 7.245], [9.331, 2.296, 10.323], [3.283, 0.499, 8.145], [3.663, 10.108, 6.048], [4.173, 8.953, 8.301], [8.121, 1.589, 5.789], [9.296, 10.751, 8.285], [2.869, 7.637, 10.054], [7.571, 10.512, 10.379], [2.034, 8.239, 7.027], [10.321, 7.725, 6.971], [5.262, 7.218, 6.407], [8.802, 2.209, 2.781], [4.189, 10.368, 3.087], [8.175, 10.481, 2.323], [8.667, 3.239, 7.91], [1.826, 10.197, 1.486], [6.35, 4.523, 6.844], [9.322, 8.353, 9.563], [4.48, 5.3, 8.313], [5.401, 6.525, 3.743], [0.192, 1.958, 7.671], [7.917, 6.591, 2.265], [0.657, 2.121, 2.169], [5.956, 1.364, 3.496], [1.32, 10.002, 9.188], [5.099, 1.993, 6.135], [9.561, 8.368, 1.359], [10.951, 1.443, 4.69], [1.197, 3.848, 4.679], [7.434, 8.584, 3.925], [10.344, 10.862, 0.156], [6.887, 4.095, 9.691], [2.63, 4.479, 10.564], [4.007, 7.575, 1.522], [5.586, 4.355, 1.654], [5.364, 6.218, 10.64], [1.265, 5.752, 7.899], [1.103, 10.781, 6.549], [2.734, 1.423, 4.362], [9.989, 7.453, 4.275], [10.552, 4.528, 9.346], [8.558, 5.823, 8.587], [1.096, 7.412, 1.733], [7.612, 6.459, 5.589], [0.239, 6.999, 10.394], [9.549, 4.099, 5.131], [6.733, 1.707, 0.911], [10.357, 4.881, 2.633], [3.906, 2.049, 0.787], [2.709, 4.757, 2.203], [6.59, 8.225, 9.346], [6.964, 4.343, 4.342], [4.646, 2.627, 9.184], [7.379, 9.208, 7.235]], "Sn": [[5.383, 9.241, 6.743], [2.606, 5.07, 4.132], [4.494, 0.575, 4.789], [7.922, 3.482, 6.103], [4.579, 3.467, 7.299], [10.478, 6.549, 8.586], [3.56, 1.118, 9.985], [10.512, 3.092, 3.558]], "W": [[8.742, 3.927, 9.67], [8.088, 9.477, 9.053], [7.95, 8.621, 2.218], [5.851, 5.857, 5.294], [2.29, 9.998, 7.609]]}}, "run_times": ["melt and quench on the learned potential PET-MAD-S 1.6 (with VASP's single points, to correct its pressure), 6 runs (99 to 102 atoms): 3,132 to 4,908 s each on 16 vCPUs (AMD EPYC, Intel Xeon).", "r²SCAN+rVV10 relaxation in VASP, 6 runs (99 to 102 atoms): 1,672 to 5,297 s each on 16 vCPUs (AMD EPYC).", "r²SCAN response to a field in VASP, 4 runs (99 to 102 atoms): 2,055 to 3,213 s each on 16 vCPUs (AMD EPYC, Intel Xeon).", "r²SCAN+rVV10 force constants in VASP, 4 runs (99 to 102 atoms): 564 to 1,406 s each on 16 vCPUs (AMD EPYC).", "r²SCAN+rVV10 elastic constants in VASP, 6 runs (99 to 102 atoms): 1,333 to 2,601 s each on 16 vCPUs (AMD EPYC, Intel Xeon).", "HSE06 levels in VASP, 4 runs (99 to 102 atoms): 248 to 465 s each on 16 vCPUs (AMD EPYC).", "r²SCAN optical spectrum in VASP, 4 runs (99 to 102 atoms): 1,400 to 3,362 s each on 16 vCPUs (AMD EPYC, Intel Xeon)."]}